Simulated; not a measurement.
{"series": "A metal's adatom takes a ligand from the terrace and desorbs (the metal and its face: Ru on Ru(10-10); the element that it takes: F; the atoms of that element that it already has: 2; its other ligands, which are O atoms: 0)", "what_changes": "the atoms of that element on the cell's terrace", "about": "These values are gathered from the members' own records, and the series may have further members that aren't given here. A pair of members is compared in the methods that have both. The methods disagree on it if two put it in opposite orders, each by more than any stated margin, and it's otherwise too close to tell if one is within that margin. Signs are counted likewise. A percentage is null where the mean size is within the margin. Agreement between methods doesn't show that they're right.", "quantities": [{"quantity": "the barrier to the ligand's uptake, from the lowest earlier minimum, in eV", "methods_and_checks": ["Plane-wave PAW DFT on slabs in the DFT code, with no zero-point terms. A learned potential proposed the structures, r²SCAN+rVV10 converged them, and any other method is a single point on those. This sort of step hasn't been checked against measurements. In a related check of 14 measured bonds of H, O, Cl and I atoms to metals, r²SCAN+rVV10 overbound by a mean 12% (28% in the four with a halogen), where RPBE erred by 5%. The methods' agreement is therefore also counted without them. Each member's path starts from just one arrangement. So a difference of several tenths of an eV, or as much as a barrier itself, may only reflect the side from which the ligand comes, or a missed path."], "members": [{"member": "1", "note": "Its own record lists a doubt.", "r²SCAN+rVV10": 0.58, "rev-vdW-DF2": 0.62, "RPBE": 0.61}, {"member": "4", "note": "Its own record lists a doubt.", "r²SCAN+rVV10": 0.1, "rev-vdW-DF2": 0.09, "RPBE": 0.06}], "agreement": {"margin": 0.03, "rev-vdW-DF2 against r²SCAN+rVV10": {"on_each_member's_sign": {"agree": 2, "disagree": 0}, "on_each_pair's_order": {"agree": 1, "disagree": 0}, "mean_difference": 0.015, "mean_absolute_difference_as_percent_of_the_mean_size": 7.4, "mean_absolute_difference_in_changes_between_members_as_percent_of_their_mean_size": 10.4}, "RPBE against r²SCAN+rVV10": {"on_each_member's_sign": {"agree": 2, "disagree": 0}, "on_each_pair's_order": {"agree": 1, "disagree": 0}, "mean_difference": -0.005, "mean_absolute_difference_as_percent_of_the_mean_size": 10.3, "mean_absolute_difference_in_changes_between_members_as_percent_of_their_mean_size": 14.6}}}, {"quantity": "the reaction energy of the ligand's uptake, to the lowest adsorbed product found, in eV", "methods_and_checks": ["Plane-wave PAW DFT on slabs in the DFT code, with no zero-point terms. A learned potential proposed the structures, r²SCAN+rVV10 converged them, and any other method is a single point on those. This sort of step hasn't been checked against measurements. In a related check of 14 measured bonds of H, O, Cl and I atoms to metals, r²SCAN+rVV10 overbound by a mean 12% (28% in the four with a halogen), where RPBE erred by 5%. The methods' agreement is therefore also counted without them."], "members": [{"member": "1", "note": "Its own record lists a doubt.", "r²SCAN+rVV10": 0.26, "rev-vdW-DF2": 0.27, "RPBE": 0.22}, {"member": "4", "note": "Its own record lists a doubt.", "r²SCAN+rVV10": 0.03, "rev-vdW-DF2": 0.04, "RPBE": 0.04}], "agreement": {"margin": 0.03, "rev-vdW-DF2 against r²SCAN+rVV10": {"on_each_member's_sign": {"agree": 1, "disagree": 0, "too_close_to_tell": 1}, "on_each_pair's_order": {"agree": 1, "disagree": 0}, "mean_difference": 0.01, "mean_absolute_difference_as_percent_of_the_mean_size": 6.9, "mean_absolute_difference_in_changes_between_members_as_percent_of_their_mean_size": 0.0}, "RPBE against r²SCAN+rVV10": {"on_each_member's_sign": {"agree": 1, "disagree": 0, "too_close_to_tell": 1}, "on_each_pair's_order": {"agree": 1, "disagree": 0}, "mean_difference": -0.015, "mean_absolute_difference_as_percent_of_the_mean_size": 17.2, "mean_absolute_difference_in_changes_between_members_as_percent_of_their_mean_size": 21.7}}}, {"quantity": "the desorption energy of the lowest adsorbed product found, in eV", "methods_and_checks": ["Plane-wave PAW DFT on slabs in the DFT code, with no zero-point terms. A learned potential proposed the structures, r²SCAN+rVV10 converged them, and any other method is a single point on those. This sort of step hasn't been checked against measurements. In a related check of 14 measured bonds of H, O, Cl and I atoms to metals, r²SCAN+rVV10 overbound by a mean 12% (28% in the four with a halogen), where RPBE erred by 5%. The methods' agreement is therefore also counted without them."], "members": [{"member": "1", "note": "Its own record lists a doubt.", "r²SCAN+rVV10": 5.11, "rev-vdW-DF2": 5.22, "RPBE": 3.83}, {"member": "4", "note": "Its own record lists a doubt.", "r²SCAN+rVV10": 4.71, "rev-vdW-DF2": 4.75, "RPBE": 3.26}], "agreement": {"margin": 0.03, "all methods but RPBE": {"on_each_member's_sign": {"agree": 2, "disagree": 0}, "on_each_pair's_order": {"agree": 1, "disagree": 0}}, "all methods": {"on_each_member's_sign": {"agree": 2, "disagree": 0}, "on_each_pair's_order": {"agree": 1, "disagree": 0}}, "rev-vdW-DF2 against r²SCAN+rVV10": {"on_each_member's_sign": {"agree": 2, "disagree": 0}, "on_each_pair's_order": {"agree": 1, "disagree": 0}, "mean_difference": 0.075, "mean_absolute_difference_as_percent_of_the_mean_size": 1.5, "mean_absolute_difference_in_changes_between_members_as_percent_of_their_mean_size": 17.5}, "RPBE against r²SCAN+rVV10": {"on_each_member's_sign": {"agree": 2, "disagree": 0}, "on_each_pair's_order": {"agree": 1, "disagree": 0}, "mean_difference": -1.37, "mean_absolute_difference_as_percent_of_the_mean_size": 27.8, "mean_absolute_difference_in_changes_between_members_as_percent_of_their_mean_size": 42.5}}}, {"quantity": "the reaction energy, to the product in the gas, in eV", "methods_and_checks": ["Plane-wave PAW DFT on slabs in the DFT code, with no zero-point terms. A learned potential proposed the structures, r²SCAN+rVV10 converged them, and any other method is a single point on those. This sort of step hasn't been checked against measurements. In a related check of 14 measured bonds of H, O, Cl and I atoms to metals, r²SCAN+rVV10 overbound by a mean 12% (28% in the four with a halogen), where RPBE erred by 5%. The methods' agreement is therefore also counted without them."], "members": [{"member": "1", "note": "Its own record lists a doubt.", "r²SCAN+rVV10": 5.37, "rev-vdW-DF2": 5.5, "RPBE": 4.05}, {"member": "4", "note": "Its own record lists a doubt.", "r²SCAN+rVV10": 4.73, "rev-vdW-DF2": 4.79, "RPBE": 3.29}], "agreement": {"margin": 0.03, "all methods but RPBE": {"on_each_member's_sign": {"agree": 2, "disagree": 0}, "on_each_pair's_order": {"agree": 1, "disagree": 0}}, "all methods": {"on_each_member's_sign": {"agree": 2, "disagree": 0}, "on_each_pair's_order": {"agree": 1, "disagree": 0}}, "rev-vdW-DF2 against r²SCAN+rVV10": {"on_each_member's_sign": {"agree": 2, "disagree": 0}, "on_each_pair's_order": {"agree": 1, "disagree": 0}, "mean_difference": 0.095, "mean_absolute_difference_as_percent_of_the_mean_size": 1.9, "mean_absolute_difference_in_changes_between_members_as_percent_of_their_mean_size": 10.9}, "RPBE against r²SCAN+rVV10": {"on_each_member's_sign": {"agree": 2, "disagree": 0}, "on_each_pair's_order": {"agree": 1, "disagree": 0}, "mean_difference": -1.38, "mean_absolute_difference_as_percent_of_the_mean_size": 27.3, "mean_absolute_difference_in_changes_between_members_as_percent_of_their_mean_size": 18.8}}}]}